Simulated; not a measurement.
{"formula": "Rb3Ce2NdSe6", "space_group": "C2/m", "property": "effective masses", "method": {"name": "r²SCAN+rVV10 without spin–orbit coupling or phonons, as the bare bands' conductivity masses, averaged over each edge's carriers at 300 K", "program": "Our DFT code and BoltzTraP2 26.3.1"}, "notes": ["A carrier's mass is the harmonic mean over directions.", "The distance to the next band is the least at one k-point, among the states within 0.1 eV of the edge.", "Real 4f levels, which are left out, can lie within the gap, and then take the place of a band edge.", "The moments are held in their order, which a real crystal may have lost at 300 K. Another order, even of nearly the same energy, can halve or double a heavy mass.", "Values are capped at 50 mₑ. A heavier mass is only rough, and the interpolation's noise can make it far too light.", "Coordinates of k are in the reciprocal axes of the conventional cell.", "The remaining notes are on the crystal's structure and ground state.", "Nd is calculated as trivalent, with its 4f electrons held in the core, so their moment and levels are left out. Its PAW file is pslibrary's, regenerated with an added f projector that was set by agreement with VASP.", "r²SCAN leaves the 4f electron of trivalent Ce at the Fermi level, which can make an insulator a metal. A partly filled 4f shell has several states in r²SCAN, and a calculation can end in one that is up to 0.1 eV per atom above the lowest.", "r²SCAN+rVV10 can choose the wrong magnetic order, or give one to a crystal that really has none."], "caution": "Some of these results are doubtful; see the notes after them.", "structure": {"cell": {"a": 7.577, "b": 13.124, "c": 8.281, "beta": 107.76}, "sites": [["Rb", "2a", 0, 0, 0], ["Rb", "4g", 0, 0.3332, 0], ["Ce", "4h", 0, 0.1667, 0.5], ["Nd", "2d", 0, 0.5, 0.5], ["Se", "4i", 0.2359, 0, 0.7032], ["Se", "8j", 0.2336, 0.3341, 0.7032]], "relaxed_in": "r²SCAN+rVV10", "starting_structure": "a calculated one from the Alexandria database"}, "values": {"electron_mass_mₑ": 5.1, "electron_masses_by_direction_mₑ": {"at 7° from a": 4.9, "along b": 5.0, "at 7° from the normal to the ab plane": 5.5}, "electron_density_of_states_mass_mₑ": 5.4, "effective_density_of_conduction_states_at_300_K_per_cm3": 3.1e+20, "conduction_bottom_at": "zone-boundary point k = (0, 1, 0)", "distance_to_the_next_conduction_band_of_its_spin_eV": 0.01, "hole_mass_mₑ": "over 50", "hole_masses_by_direction_mₑ": {"at 9° from [10−1]": "over 50", "along b": "over 50", "at 3° from [101]": "over 50"}, "hole_density_of_states_mass_mₑ": 31, "effective_density_of_valence_states_at_300_K_per_cm3": 4.3e+21, "valence_top_at": "Γ", "distance_to_the_next_valence_band_of_its_spin_eV": 1.5}, "ground_state": {"method": "r²SCAN+rVV10", "program": "our DFT code", "energy_above_hull_meV_per_atom": 0, "magnetic_order_without_the_4f_moments_of_Nd": "antiferromagnetic", "kind_of_order_is_decided_in_this_method": false}, "notes_on_the_results": {"notes": ["The valence band comes within 0.02 eV of its top at the zone-boundary point k = (0, 1, 0) too.", "Holes, whose edge lies at Γ: 1700 mₑ at 9° from [10−1], 2100 along b and 2900 at 3° from [101], with a harmonic mean of 2200. Their band comes within 0.02 eV of that edge at the zone-boundary point k = (0, 1, 0), where the gap counts as direct. Their density-of-states mass, with all bands and valleys, is 30.9 mₑ. At the edge's own wavevector, the next band of its spin lies 1.50 eV lower. Among the states within 0.1 eV of the edge, that vertical distance is no smaller.", "HSE06 puts a band edge in another valley, so the masses may differ from these.", "The gap of these bands, 0.99 eV, is well under HSE06's, 2.91, so their edges may be other states than the real ones, or have other shapes.", "The conduction band may be cerium's 4f, which r²SCAN misplaces.", "The remaining notes are on the crystal's structure and ground state.", "The magnetic order is undecided, since the lowest states are too close to rank with confidence.", "The gap depends on the order: in r²SCAN+rVV10 and on the same k-points, another state, with a net moment of 2.0 μB per formula unit, has a gap that is 0.09 eV narrower.", "Beside the open 4f shell of trivalent Ce, the gap in r²SCAN+rVV10 usually opens at the 4f levels, and one of this size was typically a third of HSE06's in our tests."], "on_the_method": {"known_error": "We have no test on magnets or on bands as narrow as its electrons' and holes', whose masses depend strongly on the functional, and whose real carriers often hop as small polarons."}}, "run_times": {"this_property": ["Our DFT code, r²SCAN+rVV10 single point with band energies, 6 runs (12 atoms, 100 k-points, spin-polarised): from 46 s (bands at 55 k-points) to 4.1 min (bands at 271 k-points) on 16 vCPUs, summing to 16 min.", "BoltzTraP2, band interpolation and Boltzmann transport (12 atoms, 14 bands, 573 irreducible k-points): 43 s on 4 vCPUs (AMD EPYC).", "Together these used 4.3 vCPU-hours."]}}